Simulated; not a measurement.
{"formula": "Ba2Ru7O18", "space_group": "P-1", "property": "vacancy", "of": {"defect": "O vacancy", "site": ["O", "2i", 0.3169, 0.512, 0.4854], "charge": 0}, "method": {"name": "r²SCAN supercell, relaxed in a fixed cell", "program": "dft", "known_error": "In 25 pure metals the vacancy's energy was 0.3 eV from the measured one on average and up to 1.1 eV off, and O's in twelve oxides 0.8 eV and up to 1.9; no alloy or metallic compound was checked, and of magnetic compounds only two oxides, whose O vacancies were 0.3 and 0.9 eV too high."}, "notes": ["It is in an antiferromagnetic supercell of 108 atoms that repeats every 9.9 Å.", "In the compound the chemical potential of O is at most its element's, and wherever it is lower, the vacancy costs less by as much.", "Only the neutral defect was calculated, though in a crystal with a gap a charged one may cost less.", "An element's sites are numbered in the order in which the structure lists them.", "The remaining notes are on the crystal's structure and ground state.", "A non-collinear magnetic order, of which none was calculated, may be lower.", "r²SCAN can choose the wrong magnetic order, or give one to a crystal that really has none."], "caution": "The crystal's structure or ground state is in some doubt; see the notes after the results.", "structure": {"cell": {"a": 6.775, "b": 7.16, "c": 7.506, "alpha": 93.48, "beta": 94.39, "gamma": 115.28}, "sites": [["Ba", "2i", 0.3192, 0.6909, 0.1254], ["Ru", "1a", 0, 0, 0], ["Ru", "2i", 0.1759, 0.3841, 0.6998], ["Ru", "2i", 0.1973, 0.8772, 0.6823], ["Ru", "2i", 0.3917, 0.2775, 0.3822], ["O", "2i", 0.085, 0.2675, 0.9146], ["O", "2i", 0.0868, 0.7688, 0.4458], ["O", "2i", 0.1, 0.1298, 0.2529], ["O", "2i", 0.0999, 0.6011, 0.7702], ["O", "2i", 0.2728, 0.9942, 0.9277], ["O", "2i", 0.2903, 0.1738, 0.612], ["O", "2i", 0.3169, 0.512, 0.4854], ["O", "2i", 0.4801, 0.5605, 0.81], ["O", "2i", 0.4927, 0.913, 0.6674]], "relaxed_in": "r²SCAN", "starting_structure": "a calculated one from the Materials Project"}, "values": {"formation_energy_with_its_atom_put_in_its_element_eV": 3.06, "the_same_with_no_atom_moved_eV": 3.43, "element_as": "O₂ molecules", "change_of_net_moment_muB": 0.0}, "ground_state": {"method": "r²SCAN", "program": "dft", "energy_above_hull_meV_per_atom": 0, "magnetic_order": "antiferromagnetic"}, "notes_on_the_results": {"notes": ["Of the sites that DFT relaxed, the cheapest is O7.", "Relaxing moves the nearest atoms: 3 Ru by 0.01 to 0.12 Å inwards.", "The crystal's gap in r²SCAN is 0.20 eV, and the vacancy leaves no level deep in it, and no free electrons or holes. Its filled levels lie in the valence band or near it, so any electrons that it frees lie that low, which doesn't rule out a deep donor.", "A learned potential (PET-OMat) gave DFT its first guesses, and found no other low minimum by pushing the atoms around this vacancy. Also relaxed: O8, 0.03 eV higher (its largest move is Ba's 0.17 Å); O4, 0.07 eV higher (its largest move is O's 0.16 Å); O2, 0.11 eV higher (its largest move is Ru's 0.16 Å); O5, 0.12 eV higher; O1, 0.43 eV higher; O9 from its first guess, 0.47 eV higher; O9 from the undistorted crystal, 0.52 eV higher; O6, 0.74 eV higher; O3, 0.74 eV higher.", "The remaining notes are on the crystal's structure and ground state.", "Against the structure on which the magnetic orders were first compared, the lowest one's relaxation shifts atoms by up to 0.07 Å.", "Without a U, the gap in r²SCAN of a compound with moments on an open d shell can be several times too narrow.", "The ground state leaves out spin–orbit coupling, which is strong on Ru, and can change or remove the moments, and with them the order and any gap."]}, "run_times": {"this_property": ["The learned potential PET-OMat, relaxations of a supercell with a vacancy (107 atoms, 9 defect positions): 3.4 min on 16 vCPUs (AMD EPYC).", "r²SCAN relaxation in a fixed cell, 11 runs (12 k-points, spin-polarised): from 3.0 min (107 atoms, 6 steps) to 8.0 min (107 atoms, 11 steps) on 16 vCPUs, summing to 57 min.", "r²SCAN single point, 26 runs (spin-polarised): from 25 s (54 atoms, 24 k-points) to 7.2 min (107 atoms, 40 k-points) on 16 vCPUs (AMD EPYC), summing to 76 min.", "Together these used 36 vCPU-hours.", "Its runs, timed or not, include those on the perfect crystal, but not any shared ones behind its element's energy."]}}